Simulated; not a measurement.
{"formula": "LaMnO3", "space_group": "P6_3/mmc", "property": "electric field gradients and quadrupole couplings", "method": {"name": "r²SCAN+U (U = 1.7 eV on Mn)", "program": "dft", "known_error": "In our tests on 74 crystals, none a known magnet or with a U, 83 quadrupole couplings lay typically 10% from the measured ones, but small ones can be far off, and in four salts with nearly degenerate d orbitals Fe's Mössbauer splittings were mostly 1.6 to 3 times too large."}, "notes": ["The gradients are for atoms at rest. Vzz is the tensor's principal value of largest size. A coupling is the size of eQVzz/h, for the isotope's tabulated quadrupole moment Q (Stone, IAEA, INDC(NDS)-0833, 2021). A site's number counts its element's sites in the structure's order.", "The gradients are those of the magnetic state, whose order, uneven filling of the orbitals or slight distortion can give a site a gradient or an asymmetry that the structure's symmetry forbids. Where it makes a site's atoms differ, the largest is given. An NQR line leaves out the hyperfine field of that order, which would split it.", "The remaining notes are on the crystal's structure and ground state.", "r²SCAN+U can choose the wrong magnetic order, or give one to a crystal that really has none."], "caution": "Some of these results are doubtful; see the notes after them.", "structure": {"cell": {"a": 3.815, "c": 11.355}, "sites": [["La", "2a", 0, 0, 0], ["Mn", "2c", "1/3", "2/3", 0.25], ["O", "2b", 0, 0, 0.25], ["O", "4f", "1/3", "2/3", 0.0873]], "relaxed_in": "r²SCAN+U (U = 1.7 eV on Mn)", "starting_structure": "a calculated one from the Alexandria database"}, "values": {"sites": {"La": {"Vzz_1e21_V_per_m2": 14.1, "asymmetry": 0.0, "isotope": "139La", "quadrupole_coupling_size_MHz": 70.1, "highest_NQR_line_MHz": 15.0}, "Mn": {"Vzz_1e21_V_per_m2": -7.21, "asymmetry": 0.0, "Vzz_axis": "along c (towards a neighbouring O)", "isotope": "55Mn", "quadrupole_coupling_size_MHz": 57.5, "highest_NQR_line_MHz": 17.2}, "O1": {"Vzz_1e21_V_per_m2": -8.51, "asymmetry": 0.0, "isotope": "17O", "quadrupole_coupling_size_MHz": 5.27, "highest_NQR_line_MHz": 1.58}, "O2": {"Vzz_1e21_V_per_m2": 4.52, "asymmetry": 0.0, "isotope": "17O", "quadrupole_coupling_size_MHz": 2.8, "highest_NQR_line_MHz": 0.839}}}, "ground_state": {"method": "r²SCAN+U", "program": "dft", "energy_above_hull_meV_per_atom": 109, "magnetic_order": "antiferromagnetic", "kind_of_order_is_decided_in_this_method": false}, "notes_on_the_results": {"notes": ["By Löwdin's projections, Mn's d orbitals hold 5.05 electrons, and dxy + dx²−y² − (dxz + dyz)/2 − dz² is +0.25, with z along the axis of Vzz. These counts move charge from anions to cations, so they compare only between sites with like neighbours, and to about 0.03 electron. A positive imbalance makes Vzz more positive, but uneven p orbitals, which aren't counted, often outweigh it.", "At La, O1 and O2, a coarser mesh of k-points may change the gradient by up to a quarter, or by 0.04 × 10²¹ V/m² where it is small.", "The remaining notes are on the crystal's structure and ground state.", "The crystal lies 109 meV per atom above another structure of this formula, a measured one (COD 1006141) in space group Pnma.", "The magnetic order is undecided, since the lowest states are too close to rank with confidence.", "The Mn ions lie on a symmetry axis and, by a rough count from the net moment, may have their d level partly filled, and no run started from a Jahn–Teller distortion that alternates from ion to ion. So r²SCAN+U could have missed a gap that needs such a distortion, or an order of the orbitals or charges.", "The electrons with a U may settle in several states, and this is the lowest that a search found in this cell.", "The crystal comes out as a metal with its U, which suits insulators: a U favours moments, and an order of charges or orbitals that would open a gap can be missed."]}, "run_times": {"this_property": ["r²SCAN+U single point with electric field gradients, 2 runs (10 atoms, spin-polarised): 59 s (1,734 k-points) and 1.8 min (3,528 k-points) on 16 vCPUs (Intel Xeon).", "r²SCAN+U single point (10 atoms, 845 k-points, spin-polarised): 42 s on 16 vCPUs (Intel Xeon).", "Together these used 56 vCPU-minutes."]}}